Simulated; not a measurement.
{"material": "amorphous Ta₀.₉Hf₀.₁O₂.₄₅ on Ge", "family": "amorphous insulators on silicon, germanium and other cubic channels", "design": {"channel": "Ge", "host": "Ta", "guest": "Hf", "share": 0.1, "nitrogen": 0}, "what": "one periodic stack of amorphous Ta₀.₉Hf₀.₁O₂.₄₅ and Ge(001), with two interfaces", "formula": "Hf3Ta30Ge88O97", "method": "A stack is periodic, with two abrupt interfaces on Ge(001), and has no native oxide, interlayer, hydrogen or fixed charge. The insulator has just enough extra anions to take the electrons of the faces' cut bonds. The insulator was melted and quenched between the faces by the learned potential PET-MAD, with every mass set to 25 u, under restraints that keep the channel whole, its back bonds free of anions, the anions apart and the film unpolarised. Then r²SCAN relaxed it for up to about eight steps at one k-point, with the channel's inner planes held, and lined up the two sides by the potentials at their atoms. The insulator's edges are medians over 6 cells of the glass alone, which PET-MAD quenched and r²SCAN relaxed. They are from PBE0 with 1/ε∞ of exact exchange, in one snapshot of PET-MAD's zero-point and 300 K vibrations. The channel's edges are HSE06's at r²SCAN's lattice, with the valence edge raised as spin–orbit coupling raises r²SCAN's. The code is our DFT code, but for the channel's lattice and spin–orbit shift and the glass's ε∞, which are VASP's.", "check_against_measurements": {"summary": "This method failed its check, against internal photoemission from one group on 12 channels and photoemission from seven groups on silicon. Between channels, a change in the insulator's conduction edge over the channel's valence edge was 0.68 eV off (root mean square), where 0.5 was allowed and predicting no change gives 0.70. A change of insulator was 0.69 eV off for electrons, against 0.64, and 0.87 for holes, against 0.92. Without silica, both were about twice as far off as predicting no change. Against internal photoemission, the conduction edges of insulators other than silica lay 0.5 eV too low on silicon, on average, and 0.5 eV too high on germanium. Barriers for holes were 0.7 eV too high on average, and Al₂O₃'s and HfO₂'s on silicon 0.9 to 2.3 eV too high. Nine of the alloy channels weren't compared, SiGe among them. The channel's gap, which the barrier for electrons subtracts, is unchecked, as are the density, the permittivity and the bonds.", "properties": {}}, "caveats": ["The potential feels no long-range field, and it sets where the ions near the interface end up, and so the interface's dipole. Melting eight pairs again in r²SCAN moved their mean barriers by up to 0.7 eV, and the standard errors leave that out.", "A stack has a gap if r²SCAN gives it over 0.3 eV at its one k-point. The others are averaged in, and the mean is unsound if they are the majority.", "By our own rule, a cell is partly crystallised if its cations' strongest Bragg peak is over half a perfect crystal's. Glassy ones have 0.15 to 0.4 of it, and some lie between.", "The hybrid's gaps of these glasses can miss those of real films by about 2 eV either way. Silica's is 9.9 eV against a measured 8.9 (Afanas'ev and Stesmans, 2000)."], "this_stack": {"electron_barrier_ev": 1.148, "hole_barrier_ev": 3.861, "r2scan_gap_at_one_k_point_ev": 0.762}, "mean_of_all_stacks": {"electron_barrier_ev": 1.571, "hole_barrier_ev": 3.436, "percent_with_a_gap": 100.0}, "partly_crystallised": false, "strongest_bragg_peak_of_the_cations": 0.261, "mean_atom_of_the_channel_faces": {"bonds_to_insulator_anions": 2.125, "bonds_to_insulator_cations": 0.0, "bonds_along_the_face": 0.0, "share_with_under_four_bonds": 0.0}, "largest_force_left_ev_angstrom": 0.119, "quench_ps": 13.8, "structure_from_learned_potential": {"lattice_angstrom": [[11.361, 0.0, 0.0], [0.0, 11.361, 0.0], [0.0, 0.0, 31.974]], "sites_fractional": [["Ge", 0.0227, 0.0262, 0.4455], ["Ge", 0.2333, 0.2303, 0.449], ["Ge", 0.9787, 0.4837, 0.4459], ["Ge", 0.2485, 0.7632, 0.4479], ["Ge", 0.5059, 0.0, 0.4389], ["Ge", 0.7624, 0.2686, 0.4425], ["Ge", 0.5108, 0.5182, 0.4476], ["Ge", 0.7226, 0.7207, 0.4434], ["Ge", 0.1282, 0.3762, 0.404], ["Ge", 0.3645, 0.1233, 0.4004], ["Ge", 0.1242, 0.88, 0.4009], ["Ge", 0.372, 0.6306, 0.4033], ["Ge", 0.6179, 0.3777, 0.4012], ["Ge", 0.874, 0.1259, 0.4009], ["Ge", 0.6236, 0.864, 0.3976], ["Ge", 0.874, 0.6228, 0.4005], ["Ge", 0.002, 0.2519, 0.3572], ["Ge", 0.2477, 0.9981, 0.355], ["Ge", 0.999, 0.7516, 0.3574], ["Ge", 0.2506, 0.5011, 0.3584], ["Ge", 0.4964, 0.2483, 0.3573], ["Ge", 0.7509, 0.9978, 0.3567], ["Ge", 0.4949, 0.7453, 0.355], ["Ge", 0.7474, 0.4991, 0.356], ["Ge", 0.125, 0.125, 0.3109], ["Ge", 0.375, 0.375, 0.3109], ["Ge", 0.125, 0.625, 0.3109], ["Ge", 0.375, 0.875, 0.3109], ["Ge", 0.625, 0.125, 0.3109], ["Ge", 0.875, 0.375, 0.3109], ["Ge", 0.625, 0.625, 0.3109], ["Ge", 0.875, 0.875, 0.3109], ["Ge", 0.0, 0.0, 0.2665], ["Ge", 0.25, 0.25, 0.2665], ["Ge", 0.0, 0.5, 0.2665], ["Ge", 0.25, 0.75, 0.2665], ["Ge", 0.5, 0.0, 0.2665], ["Ge", 0.75, 0.25, 0.2665], ["Ge", 0.5, 0.5, 0.2665], ["Ge", 0.75, 0.75, 0.2665], ["Ge", 0.125, 0.375, 0.2221], ["Ge", 0.375, 0.125, 0.2221], ["Ge", 0.125, 0.875, 0.2221], ["Ge", 0.375, 0.625, 0.2221], ["Ge", 0.625, 0.375, 0.2221], ["Ge", 0.875, 0.125, 0.2221], ["Ge", 0.625, 0.875, 0.2221], ["Ge", 0.875, 0.625, 0.2221], ["Ge", 0.0, 0.25, 0.1777], ["Ge", 0.25, 0.0, 0.1777], ["Ge", 0.0, 0.75, 0.1777], ["Ge", 0.25, 0.5, 0.1777], ["Ge", 0.5, 0.25, 0.1777], ["Ge", 0.75, 0.0, 0.1777], ["Ge", 0.5, 0.75, 0.1777], ["Ge", 0.75, 0.5, 0.1777], ["Ge", 0.125, 0.125, 0.1332], ["Ge", 0.375, 0.375, 0.1332], ["Ge", 0.125, 0.625, 0.1332], ["Ge", 0.375, 0.875, 0.1332], ["Ge", 0.625, 0.125, 0.1332], ["Ge", 0.875, 0.375, 0.1332], ["Ge", 0.625, 0.625, 0.1332], ["Ge", 0.875, 0.875, 0.1332], ["Ge", 1.0, 0.9951, 0.0868], ["Ge", 0.2528, 0.2441, 0.0895], ["Ge", 0.0008, 0.5017, 0.0918], ["Ge", 0.2511, 0.7535, 0.0887], ["Ge", 0.4984, 0.0013, 0.0855], ["Ge", 0.7448, 0.2467, 0.0877], ["Ge", 0.4964, 0.5021, 0.0914], ["Ge", 0.7474, 0.7597, 0.0888], ["Ge", 0.1322, 0.383, 0.0504], ["Ge", 0.3872, 0.1483, 0.0407], ["Ge", 0.1295, 0.8733, 0.0416], ["Ge", 0.3887, 0.6358, 0.0469], ["Ge", 0.6158, 0.3779, 0.0476], ["Ge", 0.8726, 0.1239, 0.043], ["Ge", 0.6457, 0.8937, 0.0396], ["Ge", 0.8895, 0.6375, 0.0505], ["Ge", 0.997, 0.2713, 0.0052], ["Ge", 0.2591, 0.006, 0.0007], ["Ge", 0.0463, 0.7025, 0.0015], ["Ge", 0.2654, 0.5014, 0.0084], ["Ge", 0.4978, 0.3311, 0.9835], ["Ge", 0.8053, 0.0374, 0.9723], ["Ge", 0.544, 0.7275, 0.0025], ["Ge", 0.745, 0.5232, 0.0154], ["O", 0.8246, 0.5083, 0.8161], ["O", 0.0108, 0.4512, 0.8475], ["O", 0.0662, 0.7266, 0.7972], ["O", 0.1969, 0.0143, 0.9458], ["Ta", 0.571, 0.0788, 0.9261], ["O", 0.0353, 0.5572, 0.586], ["O", 0.434, 0.3317, 0.7541], ["O", 0.2682, 0.898, 0.7945], ["O", 0.3207, 0.8569, 0.484], ["O", 0.4238, 0.5859, 0.8333], ["O", 0.616, 0.3769, 0.9461], ["O", 0.5442, 0.1926, 0.5494], ["Ta", 0.1121, 0.9002, 0.8063], ["O", 0.649, 0.6179, 0.9883], ["Ta", 0.9764, 0.766, 0.7377], ["O", 0.3322, 0.2798, 0.5777], ["Hf", 0.3549, 0.6705, 0.5935], ["O", 0.3942, 0.5072, 0.5784], ["O", 0.4976, 0.7328, 0.6327], ["Ta", 0.3802, 0.1643, 0.7672], ["O", 0.5703, 0.4779, 0.785], ["Ta", 0.0911, 0.6218, 0.5301], ["O", 0.0863, 0.0744, 0.806], ["O", 0.6439, 0.6764, 0.8223], ["Ta", 0.3693, 0.8326, 0.9303], ["O", 0.7384, 0.041, 0.7967], ["O", 0.7288, 0.1718, 0.951], ["O", 0.982, 0.5263, 0.4979], ["O", 0.9268, 0.3291, 0.7169], ["O", 0.0716, 0.8981, 0.7455], ["O", 0.4787, 0.0083, 0.7745], ["O", 0.7599, 0.0122, 0.5274], ["O", 0.1997, 0.4765, 0.5273], ["O", 0.1588, 0.4456, 0.7045], ["O", 0.946, 0.2629, 0.9501], ["O", 0.2882, 0.375, 0.828], ["O", 0.0275, 0.3048, 0.7891], ["Ta", 0.7742, 0.3328, 0.9382], ["O", 0.8979, 0.1033, 0.7387], ["O", 0.8813, 0.3649, 0.4489], ["O", 0.8302, 0.2548, 0.6505], ["Ta", 0.812, 0.85, 0.6425], ["O", 0.4822, 0.7297, 0.9501], ["O", 0.4458, 0.9814, 0.9151], ["Ta", 0.9218, 0.1478, 0.6824], ["O", 0.8014, 0.3616, 0.8825], ["O", 0.1139, 0.1733, 0.9877], ["O", 0.2154, 0.7691, 0.932], ["O", 0.3637, 0.894, 0.9875], ["Ta", 0.593, 0.0417, 0.8186], ["O", 0.1262, 0.1269, 0.4665], ["O", 0.6595, 0.475, 0.657], ["O", 0.5152, 0.9738, 0.4955], ["O", 0.9813, 0.7512, 0.535], ["O", 0.0622, 0.6561, 0.7069], ["O", 0.5748, 0.8931, 0.8416], ["Ta", 0.8858, 0.3486, 0.8298], ["Ta", 0.7889, 0.3979, 0.6811], ["Ta", 0.49, 0.7438, 0.8292], ["Ta", 0.0298, 0.6081, 0.6403], ["Hf", 0.17, 0.2374, 0.8258], ["Ta", 0.9699, 0.6138, 0.8307], ["O", 0.4279, 0.0766, 0.634], ["O", 0.6053, 0.127, 0.8715], ["O", 0.2736, 0.7659, 0.7183], ["Hf", 0.5905, 0.6304, 0.672], ["O", 0.9698, 0.9609, 0.4921], ["O", 0.385, 0.7896, 0.8723], ["O", 0.8615, 0.8271, 0.7044], ["Ta", 0.4053, 0.8865, 0.5361], ["O", 0.6215, 0.6186, 0.4644], ["O", 0.4585, 0.8983, 0.6912], ["O", 0.1253, 0.198, 0.8855], ["O", 0.4535, 0.7779, 0.7748], ["O", 0.3534, 0.8624, 0.5979], ["Ta", 0.0903, 0.3156, 0.728], ["Ta", 0.9077, 0.0739, 0.7972], ["Ta", 0.3854, 0.467, 0.7951], ["O", 0.1479, 0.5882, 0.985], ["O", 0.3638, 0.4107, 0.9757], ["Ta", 0.3402, 0.4057, 0.5343], ["O", 0.0959, 0.889, 0.8676], ["O", 0.5297, 0.9702, 0.5719], ["O", 0.2145, 0.6999, 0.5594], ["O", 0.9023, 0.1793, 0.8437], ["O", 0.6395, 0.6751, 0.7305], ["O", 0.1167, 0.6312, 0.8681], ["Ta", 0.0715, 0.1185, 0.9334], ["O", 0.0835, 0.1918, 0.6863], ["O", 0.968, 0.7528, 0.6352], ["O", 0.8666, 0.6778, 0.7753], ["O", 0.7674, 0.7875, 0.4912], ["O", 0.7426, 0.4645, 0.7369], ["O", 0.7629, 0.2956, 0.7922], ["O", 0.9842, 0.743, 0.9528], ["O", 0.3163, 0.0403, 0.5469], ["O", 0.6655, 0.2756, 0.7082], ["O", 0.732, 0.2395, 0.4965], ["Ta", 0.4095, 0.1362, 0.579], ["O", 0.9109, 0.7073, 0.8711], ["Ta", 0.6266, 0.3279, 0.7602], ["O", 0.153, 0.6724, 0.4757], ["O", 0.7329, 0.7072, 0.6482], ["Ta", 0.0721, 0.7544, 0.9014], ["O", 0.6803, 0.9643, 0.9477], ["O", 0.2084, 0.6201, 0.6449], ["O", 0.4861, 0.1915, 0.9566], ["O", 0.3087, 0.276, 0.4932], ["O", 0.6594, 0.9268, 0.643], ["Ta", 0.7102, 0.6001, 0.7755], ["Ta", 0.8689, 0.8696, 0.526], ["O", 0.8312, 0.8702, 0.5842], ["O", 0.4513, 0.7323, 0.5437], ["O", 0.9254, 0.9181, 0.8081], ["Ta", 0.4945, 0.9145, 0.6311], ["O", 0.5504, 0.1988, 0.792], ["O", 0.933, 0.0232, 0.9381], ["O", 0.4518, 0.4671, 0.4948], ["O", 0.4137, 0.5763, 0.6897], ["O", 0.8994, 0.0097, 0.6551], ["O", 0.2824, 0.5494, 0.7623], ["O", 0.8314, 0.4444, 0.9768], ["O", 0.3116, 0.0534, 0.73], ["O", 0.9075, 0.5049, 0.6612], ["Ta", 0.26, 0.6051, 0.7036], ["O", 0.6163, 0.1105, 0.4499], ["Ta", 0.6407, 0.1074, 0.5109], ["Ta", 0.368, 0.8934, 0.7399], ["O", 0.3213, 0.1409, 0.82], ["O", 0.2219, 0.2473, 0.759]]}, "structure_after_r2scan": {"lattice_angstrom": [[11.361, 0.0, 0.0], [0.0, 11.361, 0.0], [0.0, 0.0, 31.974]], "sites_fractional": [["Ge", 0.0229, 0.0285, 0.4427], ["Ge", 0.2334, 0.2311, 0.4463], ["Ge", 0.9768, 0.4809, 0.443], ["Ge", 0.2478, 0.7639, 0.4444], ["Ge", 0.5059, 0.0029, 0.4358], ["Ge", 0.7648, 0.2685, 0.4405], ["Ge", 0.5124, 0.5192, 0.4446], ["Ge", 0.7217, 0.7193, 0.4398], ["Ge", 0.1296, 0.3786, 0.4031], ["Ge", 0.3638, 0.1237, 0.399], ["Ge", 0.1227, 0.8808, 0.3994], ["Ge", 0.3728, 0.6312, 0.4021], ["Ge", 0.6189, 0.3772, 0.4007], ["Ge", 0.8728, 0.1255, 0.3997], ["Ge", 0.6227, 0.8651, 0.3965], ["Ge", 0.8735, 0.6213, 0.399], ["Ge", 0.003, 0.2524, 0.3565], ["Ge", 0.2476, 0.998, 0.3537], ["Ge", 0.9985, 0.7507, 0.3559], ["Ge", 0.2512, 0.5015, 0.3568], ["Ge", 0.4976, 0.2481, 0.3562], ["Ge", 0.7508, 0.9978, 0.3554], ["Ge", 0.4952, 0.7457, 0.3537], ["Ge", 0.7467, 0.4982, 0.3548], ["Ge", 0.125, 0.125, 0.3109], ["Ge", 0.375, 0.375, 0.3109], ["Ge", 0.125, 0.625, 0.3109], ["Ge", 0.375, 0.875, 0.3109], ["Ge", 0.625, 0.125, 0.3109], ["Ge", 0.875, 0.375, 0.3109], ["Ge", 0.625, 0.625, 0.3109], ["Ge", 0.875, 0.875, 0.3109], ["Ge", 0.0, 0.0, 0.2665], ["Ge", 0.25, 0.25, 0.2665], ["Ge", 0.0, 0.5, 0.2665], ["Ge", 0.25, 0.75, 0.2665], ["Ge", 0.5, 0.0, 0.2665], ["Ge", 0.75, 0.25, 0.2665], ["Ge", 0.5, 0.5, 0.2665], ["Ge", 0.75, 0.75, 0.2665], ["Ge", 0.125, 0.375, 0.2221], ["Ge", 0.375, 0.125, 0.2221], ["Ge", 0.125, 0.875, 0.2221], ["Ge", 0.375, 0.625, 0.2221], ["Ge", 0.625, 0.375, 0.2221], ["Ge", 0.875, 0.125, 0.2221], ["Ge", 0.625, 0.875, 0.2221], ["Ge", 0.875, 0.625, 0.2221], ["Ge", 0.0, 0.25, 0.1777], ["Ge", 0.25, 0.0, 0.1777], ["Ge", 0.0, 0.75, 0.1777], ["Ge", 0.25, 0.5, 0.1777], ["Ge", 0.5, 0.25, 0.1777], ["Ge", 0.75, 0.0, 0.1777], ["Ge", 0.5, 0.75, 0.1777], ["Ge", 0.75, 0.5, 0.1777], ["Ge", 0.125, 0.125, 0.1332], ["Ge", 0.375, 0.375, 0.1332], ["Ge", 0.125, 0.625, 0.1332], ["Ge", 0.375, 0.875, 0.1332], ["Ge", 0.625, 0.125, 0.1332], ["Ge", 0.875, 0.375, 0.1332], ["Ge", 0.625, 0.625, 0.1332], ["Ge", 0.875, 0.875, 0.1332], ["Ge", 0.9999, 0.9948, 0.0866], ["Ge", 0.2532, 0.2428, 0.0883], ["Ge", 0.0018, 0.5016, 0.0919], ["Ge", 0.2519, 0.7534, 0.0883], ["Ge", 0.5005, 0.0022, 0.0838], ["Ge", 0.7454, 0.2462, 0.0876], ["Ge", 0.4975, 0.5012, 0.091], ["Ge", 0.7493, 0.7599, 0.088], ["Ge", 0.1357, 0.3875, 0.0497], ["Ge", 0.3868, 0.1486, 0.0373], ["Ge", 0.1288, 0.8726, 0.0403], ["Ge", 0.3914, 0.6373, 0.0461], ["Ge", 0.6183, 0.3779, 0.0464], ["Ge", 0.8781, 0.1293, 0.0423], ["Ge", 0.6511, 0.8963, 0.0372], ["Ge", 0.8929, 0.637, 0.0492], ["Ge", 0.0043, 0.2731, 0.0052], ["Ge", 0.2561, 0.0041, 0.999], ["Ge", 0.0494, 0.7006, 0.9993], ["Ge", 0.2699, 0.5031, 0.0075], ["Ge", 0.4943, 0.3235, 0.9838], ["Ge", 0.7995, 0.0383, 0.9749], ["Ge", 0.55, 0.7274, 0.0028], ["Ge", 0.7474, 0.523, 0.0155], ["O", 0.828, 0.5017, 0.8131], ["O", 0.0233, 0.4246, 0.8333], ["O", 0.0664, 0.7205, 0.7933], ["O", 0.1881, 0.0133, 0.9451], ["Ta", 0.5754, 0.0795, 0.9222], ["O", 0.0361, 0.5551, 0.5821], ["O", 0.4295, 0.3297, 0.7506], ["O", 0.2696, 0.891, 0.7926], ["O", 0.3167, 0.8599, 0.481], ["O", 0.4228, 0.5863, 0.8274], ["O", 0.6179, 0.3764, 0.9463], ["O", 0.5395, 0.196, 0.546], ["Ta", 0.1124, 0.897, 0.803], ["O", 0.6551, 0.6198, 0.9876], ["Ta", 0.9787, 0.7677, 0.7341], ["O", 0.3293, 0.2825, 0.5758], ["Hf", 0.355, 0.6718, 0.5895], ["O", 0.3941, 0.5093, 0.5751], ["O", 0.497, 0.7336, 0.6295], ["Ta", 0.3738, 0.1624, 0.7663], ["O", 0.568, 0.477, 0.779], ["Ta", 0.0905, 0.6228, 0.526], ["O", 0.0884, 0.068, 0.8046], ["O", 0.6472, 0.67, 0.8181], ["Ta", 0.378, 0.8287, 0.9284], ["O", 0.7424, 0.044, 0.7898], ["O", 0.7283, 0.1742, 0.9511], ["O", 0.9804, 0.5265, 0.495], ["O", 0.9242, 0.3254, 0.71], ["O", 0.0886, 0.8883, 0.7404], ["O", 0.4731, 0.0088, 0.7724], ["O", 0.756, 0.0091, 0.5235], ["O", 0.2019, 0.478, 0.5225], ["O", 0.154, 0.44, 0.6991], ["O", 0.9469, 0.265, 0.9506], ["O", 0.2834, 0.3762, 0.824], ["O", 0.0058, 0.264, 0.7813], ["Ta", 0.7744, 0.3346, 0.9381], ["O", 0.8925, 0.0985, 0.7293], ["O", 0.8926, 0.3527, 0.4476], ["O", 0.822, 0.2549, 0.6442], ["Ta", 0.8114, 0.8479, 0.6382], ["O", 0.4893, 0.7281, 0.9494], ["O", 0.4518, 0.9778, 0.913], ["Ta", 0.9191, 0.1473, 0.6741], ["O", 0.8097, 0.3593, 0.8815], ["O", 0.1248, 0.1856, 0.9843], ["O", 0.2236, 0.7624, 0.9244], ["O", 0.3575, 0.8907, 0.9838], ["Ta", 0.5992, 0.0408, 0.8138], ["O", 0.1249, 0.1296, 0.4636], ["O", 0.6548, 0.4741, 0.6525], ["O", 0.5114, 0.9765, 0.4925], ["O", 0.9826, 0.7521, 0.5312], ["O", 0.0615, 0.6563, 0.7027], ["O", 0.5854, 0.8896, 0.8345], ["Ta", 0.878, 0.3369, 0.8272], ["Ta", 0.7844, 0.3959, 0.6759], ["Ta", 0.4956, 0.7422, 0.8246], ["Ta", 0.0277, 0.6051, 0.6362], ["Hf", 0.1577, 0.2421, 0.8232], ["Ta", 0.9761, 0.6021, 0.8251], ["O", 0.4272, 0.0784, 0.6312], ["O", 0.6103, 0.1222, 0.8667], ["O", 0.2778, 0.761, 0.7137], ["Hf", 0.5899, 0.63, 0.6682], ["O", 0.9703, 0.9634, 0.4896], ["O", 0.4005, 0.7874, 0.8696], ["O", 0.8668, 0.8308, 0.6995], ["Ta", 0.4005, 0.891, 0.5325], ["O", 0.6237, 0.6172, 0.4623], ["O", 0.4563, 0.9025, 0.6885], ["O", 0.1146, 0.1933, 0.8821], ["O", 0.4572, 0.779, 0.7703], ["O", 0.3512, 0.864, 0.5954], ["Ta", 0.0874, 0.3068, 0.7214], ["Ta", 0.9136, 0.0797, 0.7886], ["Ta", 0.3808, 0.4657, 0.7909], ["O", 0.154, 0.5898, 0.9825], ["O", 0.367, 0.4146, 0.9741], ["Ta", 0.3407, 0.4058, 0.531], ["O", 0.089, 0.8721, 0.8629], ["O", 0.5259, 0.9732, 0.569], ["O", 0.2147, 0.7011, 0.5557], ["O", 0.8912, 0.168, 0.8395], ["O", 0.6432, 0.6712, 0.7267], ["O", 0.1152, 0.6098, 0.8645], ["Ta", 0.0665, 0.122, 0.9331], ["O", 0.0828, 0.1892, 0.6786], ["O", 0.9671, 0.7497, 0.6301], ["O", 0.8705, 0.6675, 0.7695], ["O", 0.7722, 0.7869, 0.4867], ["O", 0.7432, 0.4584, 0.7328], ["O", 0.7528, 0.2928, 0.79], ["O", 0.9908, 0.7336, 0.9487], ["O", 0.312, 0.0422, 0.5452], ["O", 0.6603, 0.2738, 0.7038], ["O", 0.7323, 0.2389, 0.4944], ["Ta", 0.407, 0.1391, 0.5765], ["O", 0.9141, 0.6939, 0.865], ["Ta", 0.62, 0.3252, 0.7558], ["O", 0.1515, 0.6724, 0.472], ["O", 0.7321, 0.7049, 0.6445], ["Ta", 0.0777, 0.7383, 0.8978], ["O", 0.6836, 0.967, 0.9443], ["O", 0.207, 0.6178, 0.6407], ["O", 0.4878, 0.1944, 0.9499], ["O", 0.3095, 0.2734, 0.4912], ["O", 0.658, 0.9239, 0.6395], ["Ta", 0.7139, 0.5945, 0.7713], ["Ta", 0.8689, 0.8703, 0.5221], ["O", 0.8273, 0.8649, 0.5803], ["O", 0.45, 0.7372, 0.5404], ["O", 0.9296, 0.9173, 0.7936], ["Ta", 0.4917, 0.9162, 0.628], ["O", 0.5449, 0.1967, 0.7885], ["O", 0.9301, 0.0262, 0.9415], ["O", 0.4525, 0.4666, 0.4917], ["O", 0.4125, 0.5718, 0.6854], ["O", 0.8989, 0.0099, 0.6464], ["O", 0.2765, 0.545, 0.7577], ["O", 0.8332, 0.4458, 0.976], ["O", 0.3047, 0.0516, 0.7287], ["O", 0.9023, 0.5036, 0.6564], ["Ta", 0.2591, 0.6016, 0.699], ["O", 0.6135, 0.1146, 0.4478], ["Ta", 0.6388, 0.1091, 0.5085], ["Ta", 0.365, 0.8924, 0.737], ["O", 0.3113, 0.1447, 0.8185], ["O", 0.2147, 0.2487, 0.7564]]}, "definitions": "The barrier for holes is the channel's valence edge less the insulator's, and that for electrons is the insulator's conduction edge less the channel's. By our own rule, the glass's valence edge passes over one filled level for every 20 anions, which in oxides usually puts it 0.2 to 0.7 eV under the highest, and with nitrogen can put it further. Its conduction edge passes over up to as many empty levels that are spread over fewer than ten atoms.", "run_times": ["r²SCAN and HSE06 on the channel's crystal in our DFT code (8 atoms): 44 s on 16 vCPUs (Intel Xeon).", "melt, quench and vibrations of the glass with PET-MAD, 6 runs (100 atoms): 1,590 to 1,985 s each on 4 vCPUs (AMD EPYC).", "r²SCAN relaxation of the glass in our DFT code, 6 runs (100 atoms): 165 to 435 s each on 16 vCPUs (AMD EPYC, Intel Xeon).", "levels of the glass in our DFT code, once with HSE06 and twice with dielectric-dependent PBE0, 6 runs (100 atoms): 236 to 501 s each on 16 vCPUs (AMD EPYC).", "melt and quench of the insulator on the channel with PET-MAD, 10 runs (218 atoms): 527 to 1,132 s each on 16 vCPUs (AMD EPYC, Intel Xeon).", "r²SCAN relaxation of the stack in our DFT code, 10 runs (218 atoms): 259 to 676 s each on 16 vCPUs (AMD EPYC, Intel Xeon)."]}